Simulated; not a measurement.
{"material": "an amorphous solid of 50.0% Na₂O, 50.0% B₂O₃ by moles", "nominal_atomic_percent": {"B": 25.0, "Na": 25.0, "O": 50.0}, "how_its_cells_were_made": "The learned potential PET-MAD-S 1.6 cooled 6 melts of about 100 atoms (starting temperature 1600 to 2100 K) at 44 to 58 K/ps, with its pressure corrected to DFT's, to 45% of their starting temperature, and then to 300 K in a few ps. VASP, in r²SCAN+rVV10 without spin, then relaxed each glass's atoms and volume at 0 K. Springs kept the hot anions from pairing. So fast a quench leaves more disorder than a real glass has, and the composition may really crystallise or unmix.", "caution": "Some of these results are doubtful; see the notes after them.", "cell": "Number 6 of 6. One cell's values scatter about the glass's.", "atoms_in_the_cell": {"B": 25, "Na": 25, "O": 50}, "structure": {"method": "A learned potential's quench, last relaxed in r²SCAN+rVV10 by our DFT code.", "cubic_cell_side_angstrom": 10.812, "positions_angstrom": {"B": [[4.49, 4.07, 10.15], [4.67, 10.64, 5.5], [6.47, 7.05, 6.79], [2.59, 4.94, 5.77], [4.75, 2.83, 4.71], [7.01, 10.24, 6.06], [1.12, 1.64, 2.72], [9.1, 5.38, 4.07], [8.68, 3.96, 8.09], [7.96, 5.76, 1.91], [6.86, 0.25, 10.46], [2.68, 6.73, 5.17], [5.66, 2.08, 9.13], [10.71, 2.84, 1.9], [0.36, 7.02, 8.58], [4.96, 7.14, 1.78], [5.62, 1.33, 6.78], [0.34, 8.15, 0.71], [3.45, 0.92, 3.49], [9.5, 9.35, 3.38], [3.61, 10.75, 1.18], [7.61, 3.63, 3.11], [10.52, 2.12, 9.48], [0.33, 0.52, 6.93], [4.16, 8.57, 0.0]], "Na": [[5.38, 2.44, 1.48], [7.86, 2.32, 5.42], [2.14, 2.57, 0.23], [7.25, 8.22, 4.16], [2.8, 6.13, 0.35], [5.74, 5.79, 3.81], [3.7, 6.99, 8.35], [5.12, 4.49, 7.02], [2.15, 4.34, 8.5], [0.6, 6.84, 3.45], [1.78, 10.1, 9.68], [5.55, 9.61, 8.55], [1.45, 9.92, 4.78], [9.97, 5.48, 10.73], [9.27, 0.13, 0.81], [7.99, 3.01, 0.18], [6.63, 0.32, 2.84], [7.4, 8.44, 0.96], [10.79, 3.7, 5.66], [9.5, 7.67, 6.01], [8.99, 9.82, 8.5], [3.22, 4.37, 2.84], [6.54, 6.07, 9.84], [4.04, 8.75, 3.38], [2.72, 1.73, 6.14]], "O": [[3.26, 6.1, 6.32], [3.96, 6.43, 2.32], [1.31, 6.35, 9.08], [1.98, 0.77, 3.24], [9.97, 3.63, 1.22], [4.21, 0.52, 2.34], [8.48, 9.71, 2.74], [9.47, 1.5, 9.75], [7.37, 9.86, 10.09], [6.01, 7.4, 7.91], [0.01, 9.27, 0.25], [2.14, 5.54, 4.56], [2.83, 0.57, 0.36], [5.95, 7.7, 2.51], [0.68, 7.01, 1.14], [4.51, 0.29, 6.8], [5.95, 0.8, 9.47], [0.78, 2.76, 9.26], [5.53, 1.95, 5.45], [10.01, 5.76, 4.93], [3.64, 10.75, 4.62], [2.24, 3.83, 6.36], [8.62, 6.25, 3.06], [3.98, 9.4, 1.12], [7.08, 0.95, 0.76], [5.44, 2.34, 7.79], [8.01, 9.4, 6.09], [2.52, 7.97, 4.84], [10.19, 7.66, 8.14], [10.61, 1.45, 2.3], [4.32, 4.94, 9.13], [6.86, 6.58, 5.69], [8.35, 4.57, 9.15], [5.58, 3.09, 10.06], [3.76, 2.27, 3.88], [0.32, 10.59, 7.93], [8.59, 4.07, 4.04], [4.82, 4.14, 4.81], [0.48, 1.2, 5.87], [3.76, 3.99, 0.47], [6.9, 0.59, 6.81], [4.9, 7.41, 0.33], [7.22, 4.57, 2.12], [7.06, 2.45, 3.21], [5.86, 9.99, 5.17], [1.27, 3.0, 2.4], [3.67, 8.79, 9.61], [10.46, 8.89, 4.04], [8.05, 6.32, 0.73], [9.02, 3.35, 7.05]]}}, "density": {"method": "The volume that VASP's r²SCAN+rVV10 gave after the learned potential's quench.", "known_error": "It was 4% from the measured density (root mean square) in 45 oxide glasses and dense films.", "g_per_cm3": 2.16}, "thermal_conductivity": {"method": "Calculated by the harmonic theory of Allen and Feldman, in r²SCAN+rVV10 without spin, by our plane-wave PAW DFT code. That relaxed the cell's atoms again at its volume, to 0.003 eV/Å, and found its force constants by perturbation theory, at 500 eV and Γ. They were interpolated to 4×4×4 wavevectors, with the long-ranged forces of the Born charges. A mode's diffusivity sums its couplings to the others by the heat flux, and we gave that sum's delta function a Gaussian's standard deviation of 0.98 meV, which is four spacings of the lower half of the modes. The modes have Bose–Einstein statistics, and the structure is frozen at every temperature. Anharmonicity, the long free paths of sound waves, any electrons' heat and a film's interfaces are left out.", "known_error": "It usually reads low, and it failed its check on films. For about 55 bulk oxide glasses at room temperature, it gave a median 0.8 of the measured value, and 0.65 to 1.1 for eight in ten. About a quarter of those were measured as diffusivities, which we multiplied by our own heat capacities. For 19 oxide and nitride films the median was 0.8 too, but that range was 0.5 to 1.6, and it predicted the changes between one laboratory's films no better than assuming none. In–Zn and In–Ga–Zn oxides read 0.45 to 0.75, and no oxide of Hf or Zr could be checked. Other temperatures are nearly unchecked, and the cold values can be much lower still, as Si₃N₄'s was at 100 K.", "cautions": ["Some of these results are doubtful; see the notes after them."], "at_300_k_w_per_m_k": 0.594, "along_x_y_and_z_at_300_k_w_per_m_k": [0.496, 0.661, 0.625], "by_temperature_w_per_m_k": {"100 K": 0.421, "150 K": 0.507, "200 K": 0.551, "250 K": 0.577, "300 K": 0.594, "400 K": 0.617, "500 K": 0.632, "600 K": 0.643}, "notes_on_the_results": {"cautions": ["In this cell, some interpolated modes away from Γ are imaginary, and are left out."]}}, "dielectric_response": {"method": "Perturbation theory in r²SCAN+rVV10 by our DFT code, on a shifted 2×2×2 mesh, with the ions' part from the harmonic modes at Γ. One soft mode can dominate that part in a cell.", "known_error": "These weren't themselves checked against measurements. In 356 oxide cells both constants were a median 2% above those of a method in VASP, whose static constant erred by about 25% against measured oxides. That one was 1.6 to 1.8 times too high for five of nine films with much La or Zr, and only 0.4 to 0.6 of the four highest measured constants, those of Nb₂O₅, SrTa₂O₆, LaLuO₃ and a bismuth borate.", "electronic_dielectric_constant": 2.18, "static_dielectric_constant": 6.74, "mean_born_charges_e": {"B": 1.77, "Na": 1.05, "O": -1.41}}, "notes_on_the_results": {"caution": ["In this cell, as last relaxed in r²SCAN+rVV10 by our DFT code, boron has only two neighbours within 2 Å at 7 of 25 sites. The learned potential's fast quench often leaves such atoms, which a real glass needn't have. In r²SCAN+rVV10, cells with them typically have a harmonic mode at 1,800 to 2,100 cm⁻¹, which cells without them lack."]}, "run_times": ["r²SCAN+rVV10 relaxation, perturbation theory with a field and Allen–Feldman sums in our DFT code (100 atoms): 473 s on 16 vCPUs (AMD EPYC)."]}